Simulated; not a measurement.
{"formula": "Y6Sb3As2Se", "space_group": "C2/m", "property": "Bader charges", "method": {"name": "r²SCAN+rVV10, with Bader's analysis of the density", "program": "our DFT code", "known_error": "In our tests on over 100 crystals, our DFT code's and VASP's mean charges of an element differed by 0.01 e in the median, and by about 0.3 e at most, in perchlorates, where our DFT code's match a calculation with all the electrons."}, "notes": ["A Bader charge is not an oxidation state: in a salt it's usually smaller, and in an alloy it also counts how the atoms share the space.", "Our own script averages the atoms' charges, and gives any maximum of the density on a bond between two like atoms of a non-metal or metalloid to those atoms.", "Electrons between the atoms, as in an electride, count as an atom's unless the density has a maximum there.", "The values leave out spin–orbit coupling."], "structure": {"cell": {"a": 18.47, "b": 4.225, "c": 8.476, "beta": 103.46}, "sites": [["Y", "4i", 0.1666, 0, 0.5951], ["Y", "4i", 0.1708, 0, 0.0742], ["Y", "4i", 0.4951, 0, 0.2514], ["Sb", "2a", 0, 0, 0], ["Sb", "4i", 0.3354, 0, 0.6665], ["As", "4i", 0.3336, 0, 0.1679], ["Se", "2c", 0, 0, 0.5]], "relaxed_in": "r²SCAN+rVV10", "starting_structure": "a calculated one from the Alexandria database"}, "values": {"mean_charges_e": {"Y": 1.76, "Sb": -1.76, "As": -1.9, "Se": -1.51}, "mean_basin_volumes_Å3": {"Y": 16.2, "Sb": 40.3, "As": 34.9, "Se": 33.5}}, "ground_state": {"method": "r²SCAN+rVV10", "program": "our DFT code", "energy_above_hull_meV_per_atom": 24, "magnetic_order": "none"}, "run_times": {"this_property": ["Our DFT code, r²SCAN+rVV10 single point with Bader charges (12 atoms, 288 k-points): 22 s on 16 vCPUs (AMD EPYC)."]}}